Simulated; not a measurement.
{"material": "amorphous Al₁O₁.₂₉N₀.₁₄ on 4H-SiC", "family": "amorphous insulators on GaN and silicon carbide", "design": {"channel": "4H-SiC", "host": "Al", "guest": "Al", "share": 0.2, "nitrogen": 0.1}, "what": "one periodic stack of amorphous Al₁O₁.₂₉N₀.₁₄ and 4H-SiC(0001), with two interfaces", "formula": "Al48C120H24N8O72Si120", "method": "Quenched from the melt with the learned potential PET-MAD, and partly relaxed in r²SCAN with the channel's inner planes held. The barriers use this stack's line-up, HSE06 edges for the channel, and dielectric-dependent PBE0 edges for the vibrating glass. The channel is two mirrored halves, whose backs are capped with hydrogen and face each other across a gap.", "check_against_measurements": {"summary": "Barriers for holes were compared with 18 photoemission values from three groups, mostly of simple oxides on GaN. A change of insulator within one group's values was 0.63 eV off, against 1.03 eV for predicting no change, but among the metal oxides alone it was hardly better than predicting no change. Barriers for electrons failed the same check (1.6 eV off, no better than no change), and oxynitrides, the interface's own dipole and the other properties are unchecked.", "properties": {"barrier for holes": {"bar": "missed, with an error in a change of 0.63 eV, where 0.5 was allowed and predicting no change gives 1.03", "least_change_taken_as_resolved": "0.65 eV"}}, "failed": {"barrier for electrons": "an error in a change of 1.63 eV, against a bar of 0.50 and 1.60 for predicting no change"}}, "known_limit": "Against 12 measured cases on GaN and SiC, ten of this method's conduction edges were within about 0.8 eV, as often high as low. MgO's was about 3 eV too low, and that of an oxide of Al and Ti 1.5 eV too high. So a change in the barrier for electrons between insulators was no better than predicting none.", "caveats": ["By our own rule, a cell is partly crystallised if its cations' strongest Bragg peak is over half a perfect crystal's. Glassy ones have 0.15 to 0.4 of it, and some lie between.", "The hybrid's gaps of these glasses can miss those of real films by about 2 eV either way. Silica's is 9.9 eV against a measured 8.9 (Afanas'ev and Stesmans, 2000), and MgO's barriers on GaN are 2.3 eV for holes and 0.1 for electrons, against a measured 1.2 and 2.8 (Supardan and colleagues, 2019)."], "against_photoemission": "This very pair wasn't compared. In the check's Al₂O₃ on 4H-SiC, the insulator's conduction edge over the channel's valence edge is 0.82 eV below one group's measured value, and the barrier for holes is 0.71 eV above one group's measured value. Nitrogen moves the valence edge, and this design may miss by another amount.", "quench_ps": 13.8, "partly_crystallised": false, "strongest_bragg_peak_of_the_cations": 0.305, "barriers_ev": {"electrons": 1.259, "holes": 2.086}, "r2scan_gap_at_one_k_point_ev": 2.515, "largest_force_left_ev_angstrom": 0.154, "structure_from_learned_potential": {"lattice_angstrom": [[9.228, 5.328, 0.0], [-9.228, 5.328, 0.0], [0.0, 0.0, 44.712]], "sites_fractional": [["Si", 0.001, 0.5088, 0.6142], ["Si", 0.1673, 0.835, 0.612], ["Si", 0.0091, 0.0106, 0.6136], ["Si", 0.1764, 0.3448, 0.6116], ["Si", 0.3349, 0.6727, 0.6133], ["Si", 0.3425, 0.1726, 0.6099], ["Si", 0.5077, 0.5072, 0.6128], ["Si", 0.6716, 0.8385, 0.6131], ["Si", 0.5017, 0.0024, 0.613], ["Si", 0.6693, 0.3343, 0.6132], ["Si", 0.8336, 0.6717, 0.611], ["Si", 0.8443, 0.1761, 0.6159], ["C", 0.1683, 0.6702, 0.5985], ["C", 0.3354, 0.0018, 0.5985], ["C", 0.174, 0.1742, 0.5983], ["C", 0.3412, 0.5098, 0.5988], ["C", 0.5028, 0.8377, 0.5997], ["C", 0.5066, 0.3392, 0.5983], ["C", 0.6699, 0.6725, 0.5975], ["C", 0.84, 0.0075, 0.6004], ["C", 0.6716, 0.1683, 0.6003], ["C", 0.8332, 0.5025, 0.599], ["C", 0.0033, 0.8397, 0.5993], ["C", 0.0057, 0.3422, 0.6001], ["Si", 0.1666, 0.6666, 0.5565], ["Si", 0.3335, 0.9997, 0.5561], ["Si", 0.1674, 0.1677, 0.5561], ["Si", 0.3348, 0.5021, 0.5565], ["Si", 0.5003, 0.8339, 0.5569], ["Si", 0.5015, 0.3348, 0.5562], ["Si", 0.6669, 0.6674, 0.556], ["Si", 0.8346, 0.0016, 0.5573], ["Si", 0.6679, 0.1666, 0.5572], ["Si", 0.8329, 0.4998, 0.5566], ["Si", 0.0004, 0.8347, 0.5565], ["Si", 0.0005, 0.3349, 0.5572], ["C", 0.1667, 0.5, 0.5426], ["C", 0.3333, 0.8333, 0.5426], ["C", 0.1667, 1.0, 0.5426], ["C", 0.3333, 0.3333, 0.5426], ["C", 0.5, 0.6667, 0.5426], ["C", 0.5, 0.1667, 0.5426], ["C", 0.6667, 0.5, 0.5426], ["C", 0.8333, 0.8333, 0.5426], ["C", 0.6667, 1.0, 0.5426], ["C", 0.8333, 0.3333, 0.5426], ["C", 0.0, 0.6667, 0.5426], ["C", 0.0, 0.1667, 0.5426], ["Si", 0.1667, 0.5, 0.5003], ["Si", 0.3333, 0.8333, 0.5003], ["Si", 0.1667, 1.0, 0.5003], ["Si", 0.3333, 0.3333, 0.5003], ["Si", 0.5, 0.6667, 0.5003], ["Si", 0.5, 0.1667, 0.5003], ["Si", 0.6667, 0.5, 0.5003], ["Si", 0.8333, 0.8333, 0.5003], ["Si", 0.6667, 1.0, 0.5003], ["Si", 0.8333, 0.3333, 0.5003], ["Si", 0.0, 0.6667, 0.5003], ["Si", 0.0, 0.1667, 0.5003], ["C", 0.1667, 0.6667, 0.4862], ["C", 0.3333, 0.0, 0.4862], ["C", 0.1667, 0.1667, 0.4862], ["C", 0.3333, 0.5, 0.4862], ["C", 0.5, 0.8333, 0.4862], ["C", 0.5, 0.3333, 0.4862], ["C", 0.6667, 0.6667, 0.4862], ["C", 0.8333, 0.0, 0.4862], ["C", 0.6667, 0.1667, 0.4862], ["C", 0.8333, 0.5, 0.4862], ["C", 0.0, 0.8333, 0.4862], ["C", 0.0, 0.3333, 0.4862], ["Si", 0.1667, 0.6667, 0.444], ["Si", 0.3333, 0.0, 0.444], ["Si", 0.1667, 0.1667, 0.444], ["Si", 0.3333, 0.5, 0.444], ["Si", 0.5, 0.8333, 0.444], ["Si", 0.5, 0.3333, 0.444], ["Si", 0.6667, 0.6667, 0.444], ["Si", 0.8333, 0.0, 0.444], ["Si", 0.6667, 0.1667, 0.444], ["Si", 0.8333, 0.5, 0.444], ["Si", 0.0, 0.8333, 0.444], ["Si", 0.0, 0.3333, 0.444], ["C", 1.0, 0.5, 0.43], ["C", 0.1667, 0.8333, 0.43], ["C", 0.0, 0.0, 0.43], ["C", 0.1667, 0.3333, 0.43], ["C", 0.3333, 0.6667, 0.43], ["C", 0.3333, 0.1667, 0.43], ["C", 0.5, 0.5, 0.43], ["C", 0.6667, 0.8333, 0.43], ["C", 0.5, 1.0, 0.43], ["C", 0.6667, 0.3333, 0.43], ["C", 0.8333, 0.6667, 0.43], ["C", 0.8333, 0.1667, 0.43], ["Si", 1.0, 0.5, 0.3877], ["Si", 0.1667, 0.8333, 0.3877], ["Si", 0.0, 0.0, 0.3877], ["Si", 0.1667, 0.3333, 0.3877], ["Si", 0.3333, 0.6667, 0.3877], ["Si", 0.3333, 0.1667, 0.3877], ["Si", 0.5, 0.5, 0.3877], ["Si", 0.6667, 0.8333, 0.3877], ["Si", 0.5, 1.0, 0.3877], ["Si", 0.6667, 0.3333, 0.3877], ["Si", 0.8333, 0.6667, 0.3877], ["Si", 0.8333, 0.1667, 0.3877], ["C", 0.1667, 0.6667, 0.3735], ["C", 0.3333, 0.0, 0.3735], ["C", 0.1667, 0.1667, 0.3735], ["C", 0.3333, 0.5, 0.3735], ["C", 0.5, 0.8333, 0.3735], ["C", 0.5, 0.3333, 0.3735], ["C", 0.6667, 0.6667, 0.3735], ["C", 0.8333, 0.0, 0.3735], ["C", 0.6667, 0.1667, 0.3735], ["C", 0.8333, 0.5, 0.3735], ["C", 0.0, 0.8333, 0.3735], ["C", 0.0, 0.3333, 0.3735], ["H", 0.1667, 0.6667, 0.3496], ["H", 0.3333, 0.0, 0.3496], ["H", 0.1667, 0.1667, 0.3496], ["H", 0.3333, 0.5, 0.3496], ["H", 0.5, 0.8333, 0.3496], ["H", 0.5, 0.3333, 0.3496], ["H", 0.6667, 0.6667, 0.3496], ["H", 0.8333, 0.0, 0.3496], ["H", 0.6667, 0.1667, 0.3496], ["H", 0.8333, 0.5, 0.3496], ["H", 0.0, 0.8333, 0.3496], ["H", 0.0, 0.3333, 0.3496], ["Si", 0.9935, 0.4923, 0.0013], ["Si", 0.1654, 0.8367, 1.0], ["Si", 0.9906, 0.991, 0.9986], ["Si", 0.1614, 0.3323, 0.0003], ["Si", 0.3287, 0.6657, 0.9999], ["Si", 0.3334, 0.1688, 0.0], ["Si", 0.4918, 0.4984, 0.0009], ["Si", 0.6624, 0.8266, 0.9996], ["Si", 0.4967, 0.9993, 0.998], ["Si", 0.6615, 0.3377, 0.9972], ["Si", 0.8333, 0.6615, 0.0015], ["Si", 0.8302, 0.1616, 0.0004], ["C", 0.1618, 0.6667, 0.0131], ["C", 0.3319, 0.0005, 0.0138], ["C", 0.1608, 0.1622, 0.0118], ["C", 0.3273, 0.4987, 0.0149], ["C", 0.4982, 0.8327, 0.0129], ["C", 0.4956, 0.3335, 0.0143], ["C", 0.6638, 0.6625, 0.0136], ["C", 0.828, 0.994, 0.0139], ["C", 0.6638, 0.1672, 0.0118], ["C", 0.8296, 0.4956, 0.015], ["C", 0.9983, 0.8324, 0.0143], ["C", 0.9958, 0.328, 0.0151], ["Si", 0.1658, 0.667, 0.0561], ["Si", 0.3334, 0.0002, 0.0562], ["Si", 0.1654, 0.1656, 0.0556], ["Si", 0.3322, 0.4996, 0.0566], ["Si", 0.5001, 0.8337, 0.0558], ["Si", 0.4996, 0.3333, 0.0563], ["Si", 0.666, 0.6659, 0.0563], ["Si", 0.8324, 0.9988, 0.0563], ["Si", 0.666, 0.1671, 0.0553], ["Si", 0.8322, 0.4986, 0.0566], ["Si", 0.0002, 0.8336, 0.0565], ["Si", 0.9992, 0.3323, 0.0568], ["C", 0.1667, 0.5, 0.0703], ["C", 0.3333, 0.8333, 0.0703], ["C", 0.1667, 1.0, 0.0703], ["C", 0.3333, 0.3333, 0.0703], ["C", 0.5, 0.6667, 0.0703], ["C", 0.5, 0.1667, 0.0703], ["C", 0.6667, 0.5, 0.0703], ["C", 0.8333, 0.8333, 0.0703], ["C", 0.6667, 1.0, 0.0703], ["C", 0.8333, 0.3333, 0.0703], ["C", 0.0, 0.6667, 0.0703], ["C", 0.0, 0.1667, 0.0703], ["Si", 0.1667, 0.5, 0.1126], ["Si", 0.3333, 0.8333, 0.1126], ["Si", 0.1667, 1.0, 0.1126], ["Si", 0.3333, 0.3333, 0.1126], ["Si", 0.5, 0.6667, 0.1126], ["Si", 0.5, 0.1667, 0.1126], ["Si", 0.6667, 0.5, 0.1126], ["Si", 0.8333, 0.8333, 0.1126], ["Si", 0.6667, 1.0, 0.1126], ["Si", 0.8333, 0.3333, 0.1126], ["Si", 0.0, 0.6667, 0.1126], ["Si", 0.0, 0.1667, 0.1126], ["C", 0.1667, 0.6667, 0.1267], ["C", 0.3333, 0.0, 0.1267], ["C", 0.1667, 0.1667, 0.1267], ["C", 0.3333, 0.5, 0.1267], ["C", 0.5, 0.8333, 0.1267], ["C", 0.5, 0.3333, 0.1267], ["C", 0.6667, 0.6667, 0.1267], ["C", 0.8333, 0.0, 0.1267], ["C", 0.6667, 0.1667, 0.1267], ["C", 0.8333, 0.5, 0.1267], ["C", 0.0, 0.8333, 0.1267], ["C", 0.0, 0.3333, 0.1267], ["Si", 0.1667, 0.6667, 0.1689], ["Si", 0.3333, 0.0, 0.1689], ["Si", 0.1667, 0.1667, 0.1689], ["Si", 0.3333, 0.5, 0.1689], ["Si", 0.5, 0.8333, 0.1689], ["Si", 0.5, 0.3333, 0.1689], ["Si", 0.6667, 0.6667, 0.1689], ["Si", 0.8333, 0.0, 0.1689], ["Si", 0.6667, 0.1667, 0.1689], ["Si", 0.8333, 0.5, 0.1689], ["Si", 0.0, 0.8333, 0.1689], ["Si", 0.0, 0.3333, 0.1689], ["C", 1.0, 0.5, 0.1829], ["C", 0.1667, 0.8333, 0.1829], ["C", 0.0, 0.0, 0.1829], ["C", 0.1667, 0.3333, 0.1829], ["C", 0.3333, 0.6667, 0.1829], ["C", 0.3333, 0.1667, 0.1829], ["C", 0.5, 0.5, 0.1829], ["C", 0.6667, 0.8333, 0.1829], ["C", 0.5, 1.0, 0.1829], ["C", 0.6667, 0.3333, 0.1829], ["C", 0.8333, 0.6667, 0.1829], ["C", 0.8333, 0.1667, 0.1829], ["Si", 1.0, 0.5, 0.2252], ["Si", 0.1667, 0.8333, 0.2252], ["Si", 0.0, 0.0, 0.2252], ["Si", 0.1667, 0.3333, 0.2252], ["Si", 0.3333, 0.6667, 0.2252], ["Si", 0.3333, 0.1667, 0.2252], ["Si", 0.5, 0.5, 0.2252], ["Si", 0.6667, 0.8333, 0.2252], ["Si", 0.5, 1.0, 0.2252], ["Si", 0.6667, 0.3333, 0.2252], ["Si", 0.8333, 0.6667, 0.2252], ["Si", 0.8333, 0.1667, 0.2252], ["C", 0.1667, 0.6667, 0.2394], ["C", 0.3333, 0.0, 0.2394], ["C", 0.1667, 0.1667, 0.2394], ["C", 0.3333, 0.5, 0.2394], ["C", 0.5, 0.8333, 0.2394], ["C", 0.5, 0.3333, 0.2394], ["C", 0.6667, 0.6667, 0.2394], ["C", 0.8333, 0.0, 0.2394], ["C", 0.6667, 0.1667, 0.2394], ["C", 0.8333, 0.5, 0.2394], ["C", 0.0, 0.8333, 0.2394], ["C", 0.0, 0.3333, 0.2394], ["H", 0.1667, 0.6667, 0.2633], ["H", 0.3333, 0.0, 0.2633], ["H", 0.1667, 0.1667, 0.2633], ["H", 0.3333, 0.5, 0.2633], ["H", 0.5, 0.8333, 0.2633], ["H", 0.5, 0.3333, 0.2633], ["H", 0.6667, 0.6667, 0.2633], ["H", 0.8333, 0.0, 0.2633], ["H", 0.6667, 0.1667, 0.2633], ["H", 0.8333, 0.5, 0.2633], ["H", 0.0, 0.8333, 0.2633], ["H", 0.0, 0.3333, 0.2633], ["O", 0.791, 0.0203, 0.8528], ["O", 0.0846, 0.5333, 0.7464], ["O", 0.5274, 0.517, 0.649], ["O", 0.3234, 0.6836, 0.6503], ["Al", 0.2229, 0.215, 0.6633], ["O", 0.6991, 0.8699, 0.9099], ["N", 0.1088, 0.118, 0.8635], ["O", 0.3839, 0.7502, 0.755], ["Al", 0.2555, 0.4377, 0.8241], ["O", 0.656, 0.3116, 0.6502], ["N", 0.5923, 0.9005, 0.8003], ["O", 0.5161, 0.0672, 0.7488], ["O", 0.6722, 0.8216, 0.9622], ["Al", 0.8426, 0.4833, 0.9429], ["Al", 0.4433, 0.7769, 0.8252], ["Al", 0.7308, 0.8394, 0.7828], ["Al", 0.0963, 0.455, 0.879], ["Al", 0.9366, 0.2389, 0.6888], ["Al", 0.3334, 0.038, 0.7361], ["Al", 0.3397, 0.0181, 0.9454], ["Al", 0.7881, 0.3933, 0.7994], ["O", 0.9328, 0.1343, 0.9144], ["Al", 0.759, 0.3807, 0.6848], ["O", 0.1271, 0.3996, 0.6982], ["Al", 0.4171, 0.6136, 0.7712], ["O", 0.2997, 0.4501, 0.7546], ["O", 0.8659, 0.1948, 0.652], ["O", 0.0685, 0.5924, 0.8653], ["Al", 0.7704, 0.263, 0.8862], ["N", 0.38, 0.1232, 0.8422], ["Al", 0.668, 0.6746, 0.6657], ["Al", 0.5949, 0.7485, 0.723], ["O", 0.8207, 0.6326, 0.8639], ["Al", 0.903, 0.0505, 0.7465], ["O", 0.0202, 0.8834, 0.9076], ["Al", 0.5398, 0.9274, 0.7629], ["O", 0.1302, 0.442, 0.9167], ["O", 0.5053, 0.4591, 0.8589], ["O", 0.4749, 0.9951, 0.9617], ["Al", 0.28, 0.5092, 0.942], ["O", 0.6498, 0.4326, 0.8149], ["O", 0.2034, 0.8688, 0.7511], ["Al", 0.8739, 0.7288, 0.7215], ["O", 0.2478, 0.4478, 0.8638], ["O", 0.3527, 0.177, 0.9627], ["Al", 0.1874, 0.1192, 0.8281], ["O", 0.4191, 0.593, 0.9139], ["N", 0.9382, 0.5921, 0.8075], ["O", 0.1301, 0.9508, 0.8063], ["O", 0.6731, 0.8255, 0.6491], ["O", 0.4446, 0.6438, 0.701], ["O", 0.3585, 0.0039, 0.6967], ["O", 0.7602, 0.2319, 0.814], ["Al", 0.2532, 0.2692, 0.7673], ["Al", 0.3817, 0.45, 0.8875], ["O", 0.4693, 0.4974, 0.9639], ["Al", 0.1636, 0.0108, 0.886], ["O", 0.9586, 0.635, 0.9191], ["O", 0.1454, 0.8624, 0.863], ["O", 0.3913, 0.3247, 0.9108], ["Al", 0.2522, 0.9232, 0.8304], ["Al", 0.8274, 0.9898, 0.9403], ["O", 0.8464, 0.1478, 0.9636], ["N", 0.8593, 0.5603, 0.7003], ["O", 0.651, 0.5663, 0.9172], ["O", 0.9268, 0.6637, 0.7523], ["Al", 0.9027, 0.4958, 0.7362], ["Al", 0.0938, 0.6011, 0.8248], ["O", 0.2716, 0.7746, 0.8196], ["O", 0.3233, 0.6586, 0.964], ["Al", 0.6393, 0.9296, 0.8783], ["O", 0.475, 0.9986, 0.6502], ["Al", 0.9819, 0.6802, 0.6706], ["O", 0.0088, 0.8368, 0.6945], ["Al", 0.9881, 0.7997, 0.781], ["Al", 0.955, 0.1319, 0.8745], ["O", 0.9893, 0.5296, 0.6502], ["Al", 0.0284, 0.0062, 0.6905], ["Al", 0.4685, 0.3253, 0.8285], ["O", 0.5798, 0.2686, 0.7026], ["O", 0.3563, 0.1812, 0.6476], ["Al", 0.5022, 0.3709, 0.9427], ["O", 0.1601, 0.8225, 0.6493], ["O", 0.5969, 0.6817, 0.7603], ["O", 0.9083, 0.8828, 0.7503], ["O", 0.1693, 0.8663, 0.9617], ["O", 0.7215, 0.724, 0.703], ["N", 0.8329, 0.294, 0.7118], ["O", 0.8575, 0.0367, 0.7863], ["Al", 0.1265, 0.3953, 0.7383], ["O", 0.8439, 0.3408, 0.9201], ["O", 0.936, 0.2915, 0.8692], ["Al", 0.3144, 0.8523, 0.6722], ["O", 0.8183, 0.7638, 0.8036], ["O", 0.9627, 0.9575, 0.9614], ["O", 0.6422, 0.3249, 0.88], ["O", 0.9752, 0.4632, 0.9653], ["O", 0.1542, 0.3448, 0.9634], ["O", 0.3325, 0.1796, 0.7534], ["Al", 0.4796, 0.1532, 0.6725], ["Al", 0.9931, 0.7989, 0.942], ["N", 0.2923, 0.2965, 0.8089], ["O", 0.6142, 0.0833, 0.8848], ["Al", 0.7977, 0.6158, 0.8243], ["O", 0.0467, 0.0452, 0.65], ["O", 0.2276, 0.7091, 0.6993], ["O", 0.0705, 0.2211, 0.753], ["O", 0.4868, 0.7985, 0.862], ["O", 0.3353, 0.0459, 0.9061], ["O", 0.1113, 0.4557, 0.814], ["Al", 0.2143, 0.7201, 0.7394], ["Al", 0.0013, 0.7074, 0.8823], ["O", 0.2032, 0.3525, 0.6478], ["Al", 0.2746, 0.5745, 0.6846], ["Al", 0.759, 0.0701, 0.8151], ["Al", 0.9764, 0.3044, 0.9387], ["O", 0.4035, 0.6045, 0.8102], ["O", 0.92, 0.0753, 0.705], ["Al", 0.6616, 0.2287, 0.7339], ["Al", 0.4795, 0.1396, 0.8784], ["Al", 0.6604, 0.5006, 0.882], ["O", 0.679, 0.9312, 0.739], ["Al", 0.5977, 0.6948, 0.9292], ["N", 0.6583, 0.3689, 0.9601], ["O", 0.1988, 0.1515, 0.6984], ["O", 0.7544, 0.3699, 0.7603], ["O", 0.8588, 0.6622, 0.9653], ["O", 0.8312, 0.6789, 0.6481]]}, "structure_after_r2scan": {"lattice_angstrom": [[9.228, 5.328, 0.0], [-9.228, 5.328, 0.0], [0.0, 0.0, 44.712]], "sites_fractional": [["Si", 0.0018, 0.5072, 0.6141], ["Si", 0.1676, 0.8333, 0.6122], ["Si", 0.009, 0.0085, 0.6136], ["Si", 0.1769, 0.3433, 0.6119], ["Si", 0.3355, 0.6711, 0.6132], ["Si", 0.3427, 0.1712, 0.6103], ["Si", 0.5079, 0.5054, 0.6129], ["Si", 0.6718, 0.8367, 0.6135], ["Si", 0.5021, 0.0011, 0.6129], ["Si", 0.6698, 0.333, 0.6132], ["Si", 0.8344, 0.6702, 0.6112], ["Si", 0.8441, 0.1738, 0.6159], ["C", 0.1691, 0.6691, 0.5984], ["C", 0.3355, 0.0008, 0.5986], ["C", 0.1741, 0.1726, 0.5985], ["C", 0.3413, 0.508, 0.5988], ["C", 0.5037, 0.8366, 0.5997], ["C", 0.5065, 0.3376, 0.5983], ["C", 0.6705, 0.6711, 0.5976], ["C", 0.8398, 0.0056, 0.6005], ["C", 0.6721, 0.1672, 0.6003], ["C", 0.8339, 0.5014, 0.599], ["C", 0.0038, 0.8382, 0.5993], ["C", 0.0062, 0.3404, 0.6002], ["Si", 0.1667, 0.6665, 0.5566], ["Si", 0.3333, 0.9995, 0.5563], ["Si", 0.1676, 0.1675, 0.5564], ["Si", 0.3349, 0.5019, 0.5566], ["Si", 0.5006, 0.8338, 0.557], ["Si", 0.5016, 0.3346, 0.5563], ["Si", 0.667, 0.6672, 0.5562], ["Si", 0.8344, 0.0011, 0.5575], ["Si", 0.6679, 0.1663, 0.5573], ["Si", 0.8328, 0.4996, 0.5567], ["Si", 0.0005, 0.8344, 0.5567], ["Si", 0.0008, 0.3348, 0.5573], ["C", 0.1667, 0.5, 0.5426], ["C", 0.3333, 0.8333, 0.5426], ["C", 0.1667, 1.0, 0.5426], ["C", 0.3333, 0.3333, 0.5426], ["C", 0.5, 0.6667, 0.5426], ["C", 0.5, 0.1667, 0.5426], ["C", 0.6667, 0.5, 0.5426], ["C", 0.8333, 0.8333, 0.5426], ["C", 0.6667, 1.0, 0.5426], ["C", 0.8333, 0.3333, 0.5426], ["C", 0.0, 0.6667, 0.5426], ["C", 0.0, 0.1667, 0.5426], ["Si", 0.1667, 0.5, 0.5003], ["Si", 0.3333, 0.8333, 0.5003], ["Si", 0.1667, 1.0, 0.5003], ["Si", 0.3333, 0.3333, 0.5003], ["Si", 0.5, 0.6667, 0.5003], ["Si", 0.5, 0.1667, 0.5003], ["Si", 0.6667, 0.5, 0.5003], ["Si", 0.8333, 0.8333, 0.5003], ["Si", 0.6667, 1.0, 0.5003], ["Si", 0.8333, 0.3333, 0.5003], ["Si", 0.0, 0.6667, 0.5003], ["Si", 0.0, 0.1667, 0.5003], ["C", 0.1667, 0.6667, 0.4862], ["C", 0.3333, 0.0, 0.4862], ["C", 0.1667, 0.1667, 0.4862], ["C", 0.3333, 0.5, 0.4862], ["C", 0.5, 0.8333, 0.4862], ["C", 0.5, 0.3333, 0.4862], ["C", 0.6667, 0.6667, 0.4862], ["C", 0.8333, 0.0, 0.4862], ["C", 0.6667, 0.1667, 0.4862], ["C", 0.8333, 0.5, 0.4862], ["C", 0.0, 0.8333, 0.4862], ["C", 0.0, 0.3333, 0.4862], ["Si", 0.1667, 0.6667, 0.444], ["Si", 0.3333, 0.0, 0.444], ["Si", 0.1667, 0.1667, 0.444], ["Si", 0.3333, 0.5, 0.444], ["Si", 0.5, 0.8333, 0.444], ["Si", 0.5, 0.3333, 0.444], ["Si", 0.6667, 0.6667, 0.444], ["Si", 0.8333, 0.0, 0.444], ["Si", 0.6667, 0.1667, 0.444], ["Si", 0.8333, 0.5, 0.444], ["Si", 0.0, 0.8333, 0.444], ["Si", 0.0, 0.3333, 0.444], ["C", 1.0, 0.5, 0.43], ["C", 0.1667, 0.8333, 0.43], ["C", 0.0, 0.0, 0.43], ["C", 0.1667, 0.3333, 0.43], ["C", 0.3333, 0.6667, 0.43], ["C", 0.3333, 0.1667, 0.43], ["C", 0.5, 0.5, 0.43], ["C", 0.6667, 0.8333, 0.43], ["C", 0.5, 1.0, 0.43], ["C", 0.6667, 0.3333, 0.43], ["C", 0.8333, 0.6667, 0.43], ["C", 0.8333, 0.1667, 0.43], ["Si", 1.0, 0.5, 0.3877], ["Si", 0.1667, 0.8333, 0.3877], ["Si", 0.0, 0.0, 0.3877], ["Si", 0.1667, 0.3333, 0.3877], ["Si", 0.3333, 0.6667, 0.3877], ["Si", 0.3333, 0.1667, 0.3877], ["Si", 0.5, 0.5, 0.3877], ["Si", 0.6667, 0.8333, 0.3877], ["Si", 0.5, 1.0, 0.3877], ["Si", 0.6667, 0.3333, 0.3877], ["Si", 0.8333, 0.6667, 0.3877], ["Si", 0.8333, 0.1667, 0.3877], ["C", 0.1667, 0.6667, 0.3735], ["C", 0.3333, 0.0, 0.3735], ["C", 0.1667, 0.1667, 0.3735], ["C", 0.3333, 0.5, 0.3735], ["C", 0.5, 0.8333, 0.3735], ["C", 0.5, 0.3333, 0.3735], ["C", 0.6667, 0.6667, 0.3735], ["C", 0.8333, 0.0, 0.3735], ["C", 0.6667, 0.1667, 0.3735], ["C", 0.8333, 0.5, 0.3735], ["C", 0.0, 0.8333, 0.3735], ["C", 0.0, 0.3333, 0.3735], ["H", 0.1667, 0.6667, 0.3496], ["H", 0.3333, 0.0, 0.3496], ["H", 0.1667, 0.1667, 0.3496], ["H", 0.3333, 0.5, 0.3496], ["H", 0.5, 0.8333, 0.3496], ["H", 0.5, 0.3333, 0.3496], ["H", 0.6667, 0.6667, 0.3496], ["H", 0.8333, 0.0, 0.3496], ["H", 0.6667, 0.1667, 0.3496], ["H", 0.8333, 0.5, 0.3496], ["H", 0.0, 0.8333, 0.3496], ["H", 0.0, 0.3333, 0.3496], ["Si", 0.9917, 0.4896, 0.0012], ["Si", 0.1636, 0.8342, 0.0001], ["Si", 0.9891, 0.989, 0.9988], ["Si", 0.1602, 0.3304, 0.0003], ["Si", 0.3269, 0.6632, 0.9997], ["Si", 0.3318, 0.1664, 0.0002], ["Si", 0.4914, 0.4971, 0.001], ["Si", 0.6609, 0.8248, 0.9999], ["Si", 0.4948, 0.9968, 0.9982], ["Si", 0.6598, 0.335, 0.9973], ["Si", 0.832, 0.6598, 0.0016], ["Si", 0.8287, 0.1592, 0.0005], ["C", 0.1602, 0.6642, 0.013], ["C", 0.3302, 0.9983, 0.014], ["C", 0.1597, 0.1606, 0.0119], ["C", 0.3265, 0.497, 0.0148], ["C", 0.4962, 0.8304, 0.0129], ["C", 0.4942, 0.3317, 0.0144], ["C", 0.6631, 0.661, 0.0138], ["C", 0.8266, 0.9922, 0.0141], ["C", 0.6625, 0.1648, 0.0119], ["C", 0.8284, 0.4938, 0.015], ["C", 0.997, 0.8305, 0.0144], ["C", 0.9947, 0.326, 0.0151], ["Si", 0.1654, 0.6666, 0.0559], ["Si", 0.333, 0.9998, 0.0562], ["Si", 0.1652, 0.1653, 0.0556], ["Si", 0.3319, 0.4993, 0.0565], ["Si", 0.4997, 0.8333, 0.0557], ["Si", 0.4993, 0.3331, 0.0562], ["Si", 0.666, 0.6655, 0.0563], ["Si", 0.8322, 0.9984, 0.0562], ["Si", 0.6659, 0.1668, 0.0552], ["Si", 0.8321, 0.4983, 0.0565], ["Si", 1.0, 0.8333, 0.0565], ["Si", 0.999, 0.332, 0.0567], ["C", 0.1667, 0.5, 0.0703], ["C", 0.3333, 0.8333, 0.0703], ["C", 0.1667, 1.0, 0.0703], ["C", 0.3333, 0.3333, 0.0703], ["C", 0.5, 0.6667, 0.0703], ["C", 0.5, 0.1667, 0.0703], ["C", 0.6667, 0.5, 0.0703], ["C", 0.8333, 0.8333, 0.0703], ["C", 0.6667, 1.0, 0.0703], ["C", 0.8333, 0.3333, 0.0703], ["C", 0.0, 0.6667, 0.0703], ["C", 0.0, 0.1667, 0.0703], ["Si", 0.1667, 0.5, 0.1126], ["Si", 0.3333, 0.8333, 0.1126], ["Si", 0.1667, 1.0, 0.1126], ["Si", 0.3333, 0.3333, 0.1126], ["Si", 0.5, 0.6667, 0.1126], ["Si", 0.5, 0.1667, 0.1126], ["Si", 0.6667, 0.5, 0.1126], ["Si", 0.8333, 0.8333, 0.1126], ["Si", 0.6667, 1.0, 0.1126], ["Si", 0.8333, 0.3333, 0.1126], ["Si", 0.0, 0.6667, 0.1126], ["Si", 0.0, 0.1667, 0.1126], ["C", 0.1667, 0.6667, 0.1267], ["C", 0.3333, 0.0, 0.1267], ["C", 0.1667, 0.1667, 0.1267], ["C", 0.3333, 0.5, 0.1267], ["C", 0.5, 0.8333, 0.1267], ["C", 0.5, 0.3333, 0.1267], ["C", 0.6667, 0.6667, 0.1267], ["C", 0.8333, 0.0, 0.1267], ["C", 0.6667, 0.1667, 0.1267], ["C", 0.8333, 0.5, 0.1267], ["C", 0.0, 0.8333, 0.1267], ["C", 0.0, 0.3333, 0.1267], ["Si", 0.1667, 0.6667, 0.1689], ["Si", 0.3333, 0.0, 0.1689], ["Si", 0.1667, 0.1667, 0.1689], ["Si", 0.3333, 0.5, 0.1689], ["Si", 0.5, 0.8333, 0.1689], ["Si", 0.5, 0.3333, 0.1689], ["Si", 0.6667, 0.6667, 0.1689], ["Si", 0.8333, 0.0, 0.1689], ["Si", 0.6667, 0.1667, 0.1689], ["Si", 0.8333, 0.5, 0.1689], ["Si", 0.0, 0.8333, 0.1689], ["Si", 0.0, 0.3333, 0.1689], ["C", 1.0, 0.5, 0.1829], ["C", 0.1667, 0.8333, 0.1829], ["C", 0.0, 0.0, 0.1829], ["C", 0.1667, 0.3333, 0.1829], ["C", 0.3333, 0.6667, 0.1829], ["C", 0.3333, 0.1667, 0.1829], ["C", 0.5, 0.5, 0.1829], ["C", 0.6667, 0.8333, 0.1829], ["C", 0.5, 1.0, 0.1829], ["C", 0.6667, 0.3333, 0.1829], ["C", 0.8333, 0.6667, 0.1829], ["C", 0.8333, 0.1667, 0.1829], ["Si", 1.0, 0.5, 0.2252], ["Si", 0.1667, 0.8333, 0.2252], ["Si", 0.0, 0.0, 0.2252], ["Si", 0.1667, 0.3333, 0.2252], ["Si", 0.3333, 0.6667, 0.2252], ["Si", 0.3333, 0.1667, 0.2252], ["Si", 0.5, 0.5, 0.2252], ["Si", 0.6667, 0.8333, 0.2252], ["Si", 0.5, 1.0, 0.2252], ["Si", 0.6667, 0.3333, 0.2252], ["Si", 0.8333, 0.6667, 0.2252], ["Si", 0.8333, 0.1667, 0.2252], ["C", 0.1667, 0.6667, 0.2394], ["C", 0.3333, 0.0, 0.2394], ["C", 0.1667, 0.1667, 0.2394], ["C", 0.3333, 0.5, 0.2394], ["C", 0.5, 0.8333, 0.2394], ["C", 0.5, 0.3333, 0.2394], ["C", 0.6667, 0.6667, 0.2394], ["C", 0.8333, 0.0, 0.2394], ["C", 0.6667, 0.1667, 0.2394], ["C", 0.8333, 0.5, 0.2394], ["C", 0.0, 0.8333, 0.2394], ["C", 0.0, 0.3333, 0.2394], ["H", 0.1667, 0.6667, 0.2633], ["H", 0.3333, 0.0, 0.2633], ["H", 0.1667, 0.1667, 0.2633], ["H", 0.3333, 0.5, 0.2633], ["H", 0.5, 0.8333, 0.2633], ["H", 0.5, 0.3333, 0.2633], ["H", 0.6667, 0.6667, 0.2633], ["H", 0.8333, 0.0, 0.2633], ["H", 0.6667, 0.1667, 0.2633], ["H", 0.8333, 0.5, 0.2633], ["H", 0.0, 0.8333, 0.2633], ["H", 0.0, 0.3333, 0.2633], ["O", 0.7825, 0.0062, 0.853], ["O", 0.0833, 0.5219, 0.7464], ["O", 0.5281, 0.5149, 0.6491], ["O", 0.3244, 0.6803, 0.6502], ["Al", 0.2226, 0.2121, 0.6635], ["O", 0.6923, 0.8576, 0.9103], ["N", 0.101, 0.1059, 0.8634], ["O", 0.3807, 0.7356, 0.755], ["Al", 0.2458, 0.4228, 0.8239], ["O", 0.6561, 0.309, 0.6502], ["N", 0.5851, 0.886, 0.8003], ["O", 0.5182, 0.0583, 0.7485], ["O", 0.6693, 0.8173, 0.9625], ["Al", 0.8387, 0.4764, 0.9428], ["Al", 0.4356, 0.762, 0.8251], ["Al", 0.7251, 0.8273, 0.7823], ["Al", 0.0871, 0.4418, 0.8786], ["Al", 0.9324, 0.2287, 0.6889], ["Al", 0.3361, 0.0295, 0.7358], ["Al", 0.3368, 0.0148, 0.9457], ["Al", 0.7804, 0.3806, 0.7995], ["O", 0.9255, 0.1252, 0.9145], ["Al", 0.759, 0.3748, 0.6848], ["O", 0.1247, 0.3895, 0.6982], ["Al", 0.4122, 0.5987, 0.7713], ["O", 0.296, 0.4356, 0.7545], ["O", 0.8652, 0.1895, 0.6519], ["O", 0.0584, 0.5783, 0.865], ["Al", 0.7621, 0.2487, 0.8868], ["N", 0.3704, 0.1075, 0.8424], ["Al", 0.6692, 0.6712, 0.6657], ["Al", 0.5903, 0.7329, 0.7234], ["O", 0.8104, 0.6167, 0.8645], ["Al", 0.8983, 0.0375, 0.7468], ["O", 0.0114, 0.8759, 0.908], ["Al", 0.5342, 0.9144, 0.7629], ["O", 0.123, 0.4341, 0.9164], ["O", 0.4957, 0.4435, 0.8592], ["O", 0.4723, 0.992, 0.962], ["Al", 0.2731, 0.5056, 0.9415], ["O", 0.6398, 0.4156, 0.8152], ["O", 0.2125, 0.861, 0.7505], ["Al", 0.8739, 0.7203, 0.7219], ["O", 0.2393, 0.4359, 0.8636], ["O", 0.351, 0.1736, 0.963], ["Al", 0.1766, 0.1028, 0.8279], ["O", 0.4135, 0.5843, 0.9137], ["N", 0.9282, 0.5823, 0.8079], ["O", 0.1194, 0.9322, 0.8068], ["O", 0.673, 0.8221, 0.6494], ["O", 0.4409, 0.6316, 0.701], ["O", 0.3584, 0.9968, 0.6964], ["O", 0.7524, 0.2184, 0.8139], ["Al", 0.249, 0.2552, 0.7671], ["Al", 0.3725, 0.4387, 0.8875], ["O", 0.472, 0.4985, 0.964], ["Al", 0.1547, 0.9992, 0.8862], ["O", 0.9564, 0.6279, 0.9193], ["O", 0.1373, 0.8492, 0.8637], ["O", 0.3835, 0.3171, 0.9117], ["Al", 0.2436, 0.9081, 0.8309], ["Al", 0.8226, 0.9816, 0.9406], ["O", 0.8443, 0.1432, 0.9639], ["N", 0.8602, 0.5538, 0.7005], ["O", 0.6441, 0.5537, 0.9174], ["O", 0.931, 0.6564, 0.7523], ["Al", 0.9026, 0.4868, 0.7361], ["Al", 0.0845, 0.5875, 0.8244], ["O", 0.2638, 0.7602, 0.8201], ["O", 0.3195, 0.6543, 0.9638], ["Al", 0.6313, 0.9144, 0.8785], ["O", 0.4752, 0.9953, 0.6501], ["Al", 0.9817, 0.6749, 0.6708], ["O", 0.0082, 0.8314, 0.6949], ["Al", 0.9729, 0.7763, 0.7835], ["Al", 0.9469, 0.1188, 0.8746], ["O", 0.9909, 0.5272, 0.6501], ["Al", 0.0278, 0.0002, 0.6904], ["Al", 0.458, 0.3086, 0.8287], ["O", 0.5794, 0.2607, 0.7026], ["O", 0.3565, 0.1794, 0.648], ["Al", 0.5018, 0.37, 0.9426], ["O", 0.1601, 0.819, 0.6495], ["O", 0.5914, 0.6654, 0.7605], ["O", 0.8999, 0.8681, 0.7514], ["O", 0.1667, 0.8631, 0.9619], ["O", 0.7193, 0.7131, 0.7033], ["N", 0.8323, 0.2872, 0.712], ["O", 0.8516, 0.0255, 0.7866], ["Al", 0.1237, 0.3827, 0.7381], ["O", 0.8375, 0.3319, 0.9201], ["O", 0.9267, 0.2779, 0.8693], ["Al", 0.314, 0.8446, 0.672], ["O", 0.8047, 0.7478, 0.8045], ["O", 0.9593, 0.9533, 0.9618], ["O", 0.6327, 0.3093, 0.8804], ["O", 0.9704, 0.4566, 0.9653], ["O", 0.1523, 0.3423, 0.9634], ["O", 0.3326, 0.1693, 0.7533], ["Al", 0.4783, 0.1476, 0.6724], ["Al", 0.9907, 0.7925, 0.9421], ["N", 0.2832, 0.2809, 0.809], ["O", 0.6061, 0.0683, 0.8853], ["Al", 0.7835, 0.5992, 0.8251], ["O", 0.0466, 0.0422, 0.6501], ["O", 0.226, 0.6993, 0.6989], ["O", 0.0658, 0.2079, 0.7532], ["O", 0.4798, 0.7832, 0.8619], ["O", 0.3281, 0.0358, 0.9062], ["O", 0.1027, 0.4427, 0.8136], ["Al", 0.213, 0.7085, 0.739], ["Al", 0.9926, 0.6936, 0.8821], ["O", 0.2063, 0.3517, 0.6481], ["Al", 0.2727, 0.5646, 0.6838], ["Al", 0.7504, 0.0559, 0.8152], ["Al", 0.9711, 0.2975, 0.9388], ["O", 0.3954, 0.5894, 0.8102], ["O", 0.9161, 0.0647, 0.7053], ["Al", 0.6615, 0.2214, 0.7338], ["Al", 0.4714, 0.1239, 0.8785], ["Al", 0.65, 0.4845, 0.8823], ["O", 0.6747, 0.9153, 0.7398], ["Al", 0.5913, 0.6834, 0.9301], ["N", 0.6561, 0.3655, 0.9602], ["O", 0.1972, 0.1464, 0.6984], ["O", 0.7533, 0.3623, 0.7602], ["O", 0.857, 0.6587, 0.9654], ["O", 0.8324, 0.6768, 0.6483]]}, "definitions": "The barrier for holes is the channel's valence edge less the insulator's, and that for electrons is the insulator's conduction edge less the channel's. By our own rule, the glass's valence edge passes over one filled level for every 20 anions, which in oxides usually puts it 0.2 to 0.7 eV under the highest, and with nitrogen can put it further. Its conduction edge passes over up to as many empty levels that are spread over fewer than ten atoms.", "run_times": ["r²SCAN and HSE06 on the channel's crystal (8 atoms): 8 s on 16 vCPUs (Intel Xeon).", "melt, quench and vibrations of the glass with PET-MAD, 6 runs (124 atoms): 1,336 to 3,092 s each on 4 vCPUs (AMD EPYC, Intel Xeon).", "r²SCAN relaxation of the glass in the DFT code, 6 runs (124 atoms): 96 to 401 s each on 16 vCPUs (AMD EPYC, Intel Xeon).", "levels of the glass in the DFT code, once with HSE06 and twice with dielectric-dependent PBE0, 6 runs (124 atoms): 102 to 258 s each on 16 vCPUs (AMD EPYC, Intel Xeon).", "melt and quench of the insulator on the channel with PET-MAD, 10 runs (296 atoms): 964 to 4,364 s each on 16 vCPUs (AMD EPYC, Intel Xeon).", "r²SCAN relaxation of the stack in the DFT code, 10 runs (392 atoms): 112 to 339 s each on 16 vCPUs (AMD EPYC, Intel Xeon)."]}